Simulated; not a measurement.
{"property": "migration barrier of a dopant or an impurity", "host": "HfO2", "host_structure": "monoclinic", "guest": "N", "defect": "interstitial N", "charge": -3, "unpaired_electrons": 0, "choice_of_charge": "A rough first look in r²SCAN tried the charges +3, +1, −1 and −3. This one was taken as the lowest of those over part of the gap. It needn't be the stable one at a given Fermi level.", "definition": "The highest point of the lowest path that was found on which the guest can travel without end in at least one direction, counted from the defect's lowest form (a form is a relaxed local minimum), at a fixed charge and spin. As for diffusion in equilibrium, the path needn't pass through that form, though a guest that starts there has to get out of it first. The guest may take a host atom's site while that atom stays beside it (within 3.3 Å for the lowest form, unless the path has a lower one, and about 5.2 Å on the way, or 7.5 Å in the larger cell). It leaves out the energy to form the defect, and any trapping at others.", "method": "Plane-wave PAW DFT in our DFT code, on the host's r²SCAN lattice, with the supercell fixed and all atoms free. Forms were relaxed from many starts and joined by climbing-image elastic bands, in r²SCAN at 420 eV, in 96 sites with one mean-value k-point. No further hops were tried there from a form with a displaced atom over 4.7 Å from the guest. The search then went on from its low forms and hops in 240 sites with the Γ point. In all it took 158 relaxations and 108 bands in r²SCAN. r²SCAN's barrier is from single points on the deciding structures, at 520 eV with one mean-value k-point. HSE06's adds to each of those the change from r²SCAN to HSE06 in the 96-site cell, where both relaxed the forms and the bands. HSE06 had no search of its own. The barrier has no spin polarisation. Single points at 420 eV, with the searches' k-points, then tested the lowest form and the highest saddle against r²SCAN's triplet and, if that lay under 2.5 eV above, against a start with opposite spins. Warnings about magnetism can come from those. A charged cell has a uniform background, and no correction, which would nearly cancel in a barrier. There is no zero-point, thermal, spin–orbit or added dispersion term.", "known_errors": "Against measured barriers of interstitials, r²SCAN missed 13 in covalent semiconductors, mostly silicon, by 0.11 eV on average (at worst 0.75 too low); 5 of H, Li and He in TiO₂, SnO₂ and In₂O₃ by 0.42 eV on average (at worst 1.15 too low); and 10 loosely measured ones, most in nitrides, by 0.43 eV on average (at worst 1.15 too low). HSE06 did about as well. None was of a halogen or in HfO₂, ZrO₂ or Al₂O₃, and a measured barrier can include trapping or be along a harder direction. The search can miss a lower form or path. A second one, with other random starts and twice the effort, moved 3 of 97 barriers by over 0.1 eV. VASP, on the same structures, came within 0.02 eV of 18 r²SCAN barriers of closed-shell defects in hosts with a gap, on average, and 0.11 at worst.", "doubts": ["Some of these results are doubtful; see the notes after them."], "migration_barrier_eV": {"r2SCAN": 1.3, "HSE06": 1.33}, "r2SCAN_barrier_is_for_travel": "along [0 0 1]", "directions": {"about": "These are r²SCAN's as relaxed, and those by extent count from form A. Directions and planes are in the conventional cell, and stand for their equivalents, which together may span more dimensions than one path does. All but the lowest had a lighter search, and so are upper bounds.", "r2SCAN_barriers_by_extent_of_travel_eV": {"along [0 0 1]": 1.3, "within the (1 0 0) plane": 1.68, "in all three dimensions": 2.84}, "if_it_never_rests_on_a_host_site": {"r2SCAN_barrier_eV": 2.55, "from_a_form_whose_r2SCAN_energy_is_eV": 0.64, "which_is": "N between the sites, with a displaced O atom 2.5 Å from it. Nearest to the guest are 4 Hf at 2.11 to 2.17 Å and 3 O at 2.45 to 2.56 Å."}}, "path": {"about": "Structures and energies here are r²SCAN's as relaxed, before the final single points, and energies count from form A. A letter stands for all of a form's copies by symmetry, and a hop may be taken either way. Up to five of the lowest forms are listed, with those on the path. Other atoms than those named may lie well off their sites.", "forms": {"A": {"r2SCAN_energy_eV": 0.0, "is": "N on a site of O, with a displaced O atom 3.0 Å from it. Nearest to the guest are 4 Hf at 2.07 to 2.23 Å."}, "B": {"r2SCAN_energy_eV": 0.02, "is": "N on a site of O, with a displaced O atom 3.0 Å from it. Nearest to the guest are 4 Hf at 2.10 to 2.19 Å and 1 O at 2.59 Å."}, "C": {"r2SCAN_energy_eV": 0.06, "is": "N on a site of O, with a displaced O atom 3.0 Å from it. Nearest to the guest are 4 Hf at 2.10 to 2.21 Å and 1 O at 2.59 Å."}, "D": {"r2SCAN_energy_eV": 0.19, "is": "N on a site of O, with a displaced O atom 2.6 Å from it. Nearest to the guest are 4 Hf at 2.07 to 2.15 Å and 1 O at 2.54 Å."}, "E": {"r2SCAN_energy_eV": 0.33, "is": "N on a site of O, with a displaced O atom 2.6 Å from it. Nearest to the guest are 4 Hf at 2.07 to 2.21 Å."}, "F": {"r2SCAN_energy_eV": 0.5, "is": "N on a site of O, with a displaced O atom 5.1 Å from it. Nearest to the guest are 3 Hf at 1.98 to 2.09 Å."}, "G": {"r2SCAN_energy_eV": 0.64, "is": "N between the sites, with a displaced O atom 2.5 Å from it. Nearest to the guest are 4 Hf at 2.11 to 2.17 Å and 3 O at 2.45 to 2.56 Å."}, "H": {"r2SCAN_energy_eV": 0.66, "is": "N on a site of O, with a displaced O atom 4.8 Å from it. Nearest to the guest are 3 Hf at 1.99 to 2.04 Å."}, "I": {"r2SCAN_energy_eV": 0.72, "is": "N 0.6 Å from a site of O, with a displaced O atom 4.5 Å from it. Nearest to the guest are 3 Hf at 1.97 to 2.00 Å."}, "J": {"r2SCAN_energy_eV": 0.78, "is": "N on a site of O, with a displaced O atom 2.6 Å from it. Nearest to the guest are 3 Hf at 1.99 to 2.06 Å."}, "K": {"r2SCAN_energy_eV": 0.82, "is": "N 0.5 Å from a site of O, with a displaced O atom 2.5 Å from it. Nearest to the guest are 3 Hf at 1.98 to 2.19 Å."}, "L": {"r2SCAN_energy_eV": 0.97, "is": "N between the sites. Nearest to the guest are 3 Hf at 1.98 to 2.22 Å and 1 O at 2.46 Å."}}, "hops": [{"hop": 1, "between": ["G", "I"], "largest_moves": "O by 1.1 Å, O by 1.0 Å and N by 0.6 Å", "r2SCAN_energies_along_it_eV": [0.64, 0.83, 0.95, 0.85, 0.72]}, {"hop": 2, "between": ["H", "I"], "largest_moves": "O by 1.6 Å, O by 1.3 Å and N by 0.8 Å", "r2SCAN_energies_along_it_eV": [0.66, 0.76, 0.95, 1.16, 1.3, 0.96, 0.72]}, {"hop": 3, "between": ["J", "H"], "largest_moves": "O by 1.1 Å and O by 1.1 Å", "r2SCAN_energies_along_it_eV": [0.78, 0.85, 0.94, 0.79, 0.66]}, {"hop": 4, "between": ["F", "J"], "largest_moves": "O by 1.1 Å and O by 1.0 Å", "r2SCAN_energies_along_it_eV": [0.5, 0.66, 0.91, 0.83, 0.78]}, {"hop": 5, "between": ["K", "F"], "largest_moves": "O by 1.6 Å, O by 1.3 Å and N by 0.5 Å", "r2SCAN_energies_along_it_eV": [0.82, 1.3, 1.18, 0.94, 0.68, 0.5], "is_the_highest": true}, {"hop": 6, "between": ["L", "K"], "largest_moves": "O by 1.0 Å and N by 0.9 Å", "r2SCAN_energies_along_it_eV": [0.97, 1.04, 1.0, 0.87, 0.82]}, {"hop": 7, "between": ["L", "G"], "largest_moves": "N by 1.1 Å and O by 0.9 Å", "r2SCAN_energies_along_it_eV": [0.97, 1.1, 1.0, 0.76, 0.64]}], "a_sequence_of_hops_that_repeats": [1, 2, 3, 4, 5, 6, 7], "at_the_highest_saddle": "Nearest to the guest are 3 Hf at 1.98 to 2.09 Å.", "r2SCAN_top_of_the_lowest_path_found_that_passes_through_A_as_relaxed_eV": 2.59}, "r2SCAN_as_relaxed_by_sites_in_the_supercell_eV": {"240": 1.3, "96, for the larger cell's form and saddle": 1.3}, "structures": {"about": "The cells are the host's r²SCAN ones. The atoms are those within 4.5 Å of the guest, in Å from it, as r²SCAN relaxed them. The saddle needn't lie beside the lowest form.", "space_group": "P2_1/c (14)", "conventional_cell_ang": [[5.114, 0.0, 0.0], [0.0, 5.182, 0.0], [-0.871, 0.0, 5.223]], "supercell_ang": [[-3.373, 10.363, -10.446], [3.373, 10.363, 10.446], [14.471, 0.0, 5.223]], "lowest_form": ["N 0.00 0.00 0.00", "Hf -1.49 1.00 1.05", "Hf 0.66 -1.46 1.37", "Hf 1.04 1.47 -1.16", "Hf -1.19 -0.96 -1.63", "O -0.46 -2.58 -0.21", "O 0.55 0.03 -2.64", "O -2.67 -0.25 -0.32", "O -0.37 0.03 2.70", "O -0.46 2.70 -0.18", "O 1.88 2.19 0.72", "O 2.42 -0.42 1.69", "O -1.85 0.97 -2.18", "O 2.86 0.47 -0.93", "O -2.79 -0.21 2.05", "O 1.87 -3.00 0.70", "O -0.85 2.55 2.43", "O -0.90 -2.59 2.41", "O 2.31 -2.15 -1.90", "O 0.03 2.63 -2.80", "O 0.01 -2.65 -2.81", "Hf 3.58 1.10 0.97", "O -3.17 2.17 0.60", "Hf 1.11 -3.63 -1.19", "Hf 0.69 3.67 1.41", "Hf -3.65 1.36 -1.27", "O -2.80 -2.22 -2.01", "O 1.43 -2.14 3.34", "O 2.31 3.06 -1.88", "O -1.68 -0.75 -3.86", "Hf -0.78 1.07 -4.09", "Hf -1.96 -1.05 3.70", "Hf 0.26 1.53 4.05", "Hf 1.52 -1.49 -3.79", "Hf -1.51 -4.06 0.98", "O -3.22 -2.98 0.69", "Hf 4.01 -1.06 -1.62"], "highest_saddle": ["N 0.00 0.00 0.00", "Hf 1.75 0.91 0.17", "Hf -0.91 -1.74 0.40", "Hf -0.57 0.40 -1.97", "O 1.06 1.66 -1.69", "O -2.31 -0.64 -1.11", "O 0.08 -2.21 -1.50", "O 0.70 2.55 0.87", "O -0.35 -1.15 2.51", "O -1.76 2.07 -0.84", "O 2.47 -0.57 1.60", "O 0.74 -2.85 0.93", "O 2.87 -0.63 -1.04", "O -2.65 -0.61 1.53", "O 0.78 -0.55 -3.14", "Hf -3.25 0.86 0.13", "O -2.15 1.93 1.77", "Hf -1.48 0.41 3.11", "Hf -1.08 3.49 0.58", "Hf 1.97 -2.08 -2.37", "O 0.24 1.51 3.42", "Hf 1.39 -2.15 2.78", "O -1.92 -3.24 -0.83", "O 2.97 1.96 1.82", "O 3.43 2.05 -0.84", "O -1.79 -0.61 -3.69", "O -1.31 1.93 -3.44", "O -2.18 -3.30 1.78", "Hf -2.88 -2.14 -2.46", "Hf 1.38 3.08 2.77", "Hf 4.02 -1.67 0.60"]}, "notes_on_the_results": {"doubts": ["The forms with the most distant displaced atom had only the larger supercell's lighter search, so a lower path is likelier than usual."]}, "warnings_in_any_run_including_those_set_aside": {"cutoff_below_recommended": "The cutoff of 420 eV is below the recommended 500 eV.", "changed_orbitals": "An atom's p, d or f electrons moved to other orbitals or atoms between two SCF runs.", "lost_moment": "An atom or the cell lost its initial magnetic moment.", "neb_end_point": "The first end point is at least 0.259 eV higher than another geometry on the same side of the energy maximum, so the barrier from this end point is underestimated."}, "run_times": ["a first look at one charge, with several r²SCAN relaxations side by side, in our DFT code (97 atoms): 738 s on 16 vCPUs (AMD EPYC).", "a stretch of the search, which is many r²SCAN relaxations and elastic bands, in our DFT code, 5 runs (97 to 241 atoms): 4,003 to 6,914 s each on 16 vCPUs (AMD EPYC, Intel Xeon).", "r²SCAN single point, in our DFT code, 2 runs (97 atoms): 42 to 52 s each on 16 vCPUs (AMD EPYC, Intel Xeon).", "r²SCAN single point, at the higher cutoff and on the finer mesh, in our DFT code, 5 runs (241 atoms): 92 to 320 s each on 16 vCPUs (Intel Xeon).", "relaxations in r²SCAN and then in HSE06, in our DFT code, 3 runs (97 atoms): 112 to 286 s each on 16 vCPUs (Intel Xeon).", "elastic bands in r²SCAN and then in HSE06, with their ends' relaxations, in our DFT code, 2 runs (97 atoms): 449 to 1,543 s each on 16 vCPUs (Intel Xeon).", "HSE06 single point, in our DFT code (97 atoms): 662 s on 16 vCPUs (Intel Xeon).", "r²SCAN single points that test a closed shell against spin-polarised states, in our DFT code, 3 runs (97 to 241 atoms): 84 to 406 s each on 16 vCPUs (Intel Xeon)."]}